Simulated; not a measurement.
{"formula": "Mg2Cu3Si", "space_group": "P6_3/mmc", "property": "dilute substitutional solute", "of": {"solute": "Ru"}, "method": {"name": "r²SCAN supercell, relaxed in a fixed cell and corrected for its strain", "program": "dft", "known_error": "In pure non-magnetic metals, plain r²SCAN missed 22 measured heats of solution by 0.13 eV on average and up to 0.5, 32 changes of volume by 0.6 Å³ and up to 3.8, with transition metals' the worst, and 18 bindings with a vacancy by 0.07 eV and up to 0.2, and all three heats at saturation were 0.3 to 0.7 eV too high; no compound was checked."}, "notes": ["One atom of Ru took the place of one of Cu or Mg or Si in a supercell of 48 atoms that repeats every 9.3 Å, and the atoms were relaxed in the fixed cell. Each of three unlike sites was calculated."], "values": {"replaces": "Cu", "heat_of_solution_from_its_element_eV": -0.23, "chemical_potential_of_the_replaced_atom_for_that_heat_from_its_element_eV": -0.28, "heat_of_solution_at_saturation_eV": 0.54, "change_of_volume_Å3_per_solute_atom": 3.4}, "structure": {"cell": {"a": 4.977, "c": 7.821}, "sites": [["Mg", "4f", "1/3", "2/3", 0.0607], ["Cu", "6h", 0.8316, 0.6632, 0.25], ["Si", "2a", 0, 0, 0]], "relaxed_in": "r²SCAN", "starting_structure": "a calculated one from the Materials Project"}, "ground_state": {"method": "r²SCAN", "program": "dft", "energy_above_hull_meV_per_atom": 0, "magnetic_order": "none"}, "notes_on_the_results": {"notes": ["Its heat of solution on Cu is −0.23 eV, counted from hcp Ru (space group P6_3/mmc), so dissolving it gives off heat. That is for the growth of the host that favours the solute most, with a chemical potential, counted from the element at 0 K, of −0.28 eV for Cu, in equilibrium with solid Mg₂Si from the Materials Project. The heat would be 0.08 eV on Mg and 1.01 eV on Si, in the growth that favours each. So those differences needn't be site preferences. The Ru prefers the site of Cu to that of Mg by 0.85 eV where the host is grown poorest in Cu, the site of Cu to that of Mg by 0.08 eV where it is poorest in Mg, and the site of Cu to that of Mg by 0.67 eV where it is poorest in Si. At saturation the heat on Cu is 0.54 eV, with chemical potentials, counted from the elements at 0 K, of −0.56 eV for Ru and −0.07 eV for Cu, in equilibrium with solid MgCu₂ from the Materials Project and solid MgRuSi from OQMD. That heat depends on how stable solid MgRuSi really is, for which only a predicted structure was used. The higher the heat at saturation, the less dissolves.", "With the Ru on Cu, relaxing moves the nearest atoms: 2 Si by 0.05 Å inwards; 4 Cu by 0.07 Å outwards on average; 6 Mg by 0.03 Å inwards on average. The Ru ends 0.02 Å off the site, and as nearest neighbours has 2 Si at 2.37 Å, 4 Cu at 2.52 to 2.60 Å and 6 Mg at 2.83 to 2.86 Å. By the cell's stress and the host's bulk modulus, each atom of Ru would swell the crystal by 3.4 Å³, or 24% of a mean atom's volume. The Ru has next to no moment.", "On Mg the Ru would change the volume by −7.4 Å³, and has 3 Si at 2.65 Å, 9 Cu at 2.74 to 2.97 Å and 4 Mg at 2.89 to 2.92 Å. On Si it would change the volume by +4.0 Å³, and has 6 Cu at 2.52 Å and 6 Mg at 2.84 Å.", "No site between the atoms was calculated. Each cell was relaxed again after the Ru had been pushed 0.3 Å off its place, so that no symmetry could hold it. That gained no more than 0.02 eV. A lower form may still have been missed. Zero-point motion and the entropy of vibrations are left out."]}, "run_times": {"this_property": ["Choice of a supercell: 3 s on 16 vCPUs (AMD EPYC).", "r²SCAN single point (12 atoms, 960 k-points): 2.8 min on 4 vCPUs (Intel Xeon Platinum 8488C).", "r²SCAN single point, 8 runs: from 34 s (12 atoms, 960 k-points) to 3.3 min (48 atoms, 240 k-points) on 16 vCPUs, summing to 12 min.", "r²SCAN relaxation in a fixed cell, 9 runs (48 atoms, 3×3×3 k-mesh): from 13 s to 1.9 min (both of those: 5 steps) on 16 vCPUs, summing to 8.7 min.", "Together these used 5.7 vCPU-hours.", "Its runs, timed or not, include those on the perfect crystal, but not any shared ones behind its elements' energies and its competing phases."]}}